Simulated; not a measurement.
{"step": "SiHBr3* → SiBr3* + H*", "face": "Mo₅Si₃(110)", "about": "Part of a network of reactions for the thermal atomic layer deposition of Mo5Si3 on itself. The slab was cut from the crystal at rev-vdW-DF2's lattice (a = 9.661, c = 4.905 Å), and is 6.8 Å thick, with its lowest 39% of atoms held and Si outermost. In rev-vdW-DF2 it had the lowest surface energy of 18 endings of 3 low-index faces that aren't polar, each in its smallest cell, at chemical potentials midway between those of the film's equilibria with its two neighbouring solids. In rev-vdW-DF2's tests of this slab with Cl, CO and an adatom, a finer k-mesh than the energies' moved an energy of adsorption by up to 0.01 eV (0.7%), a wider cell (where the site was the same) by 0.010 eV (0.5%), and more held layers by 0.11 eV (5.8%), where the percentages are of those energies' mean size.", "method": "Plane-wave PAW DFT in our DFT code. rev-vdW-DF2 made the structures and vibrations, from starts that learned potentials proposed, and r²SCAN+rVV10, optB88-vdW and RPBE are single points on those structures. optB88-vdW is close kin to rev-vdW-DF2, so their agreement shows little, and RPBE has no dispersion, so it binds large fragments too weakly. A star marks what is adsorbed. Each fragment is alone in its cell on a clean face, where a film that grows is crowded and rough. Energies are electronic, with no zero-point energy unless they say so. The slab is Mo30Si24, with its lowest 21 atoms held, in a cell of 1.01 nm² by 25 Å, with a dipole correction. Its k-mesh is 2×2 shifted for structures and 3×3 for energies, which are extrapolated from a Gaussian smearing of 0.2 eV. Each energy had a search for lower electronic states. rev-vdW-DF2's also tested for a magnet, and the other methods have spin only where it found one. Wavenumbers are with the slab held still, so by the reduced mass the stretch of a bond to one of its atoms is too low, by up to about half where that atom is much the lighter. Reactants and products are each at their lowest found, and apart, from runs that aren't among those timed here. For a metal complex that any cycle doses, a whole silane, H2, O2, O3 and N2O, that is only among the forms in which it lands from the gas. Free molecules and solids were relaxed in rev-vdW-DF2 too, in cells and meshes of their own, and each method has one cutoff for them and the slab. Atoms count as bonded within 1.22 times the sum of their covalent radii plus 0.1 Å, and hollows of different stacking aren't told apart.", "search": "The learned potential PET-MAD began 18 scans and 40 guesses with the bonds half made, and refined the lowest. Another learned potential climbed from 32 copies of the lowest tops. DFT tried 2 of the lowest paths, and a lower one may exist. Moves between sites and conformers are taken to be faster than the step. One calculator jumped between all these structures, which is the likely cause of any warning on its trajectory's energy.", "known_errors": ["Against 15 barriers of small molecules on Ru, Rh, Ir and NiAl, derived from measurements (three are those of functionals that match molecular beams, one of them RPBE), the mean absolute error was 0.41 eV (46% of the mean size) in rev-vdW-DF2, 0.50 (55%) in r²SCAN+rVV10, 0.35 (39%) in optB88-vdW and 0.16 (18%) in RPBE. On average rev-vdW-DF2 put the 7 from the gas 0.56 eV (77%) too low, the 5 splittings on the surface 0.29 eV (31%) too low and the 3 recombinations 0.28 eV (22%) too high. In rev-vdW-DF2, 29 differences between them of over 0.2 eV (0.87 on average) were 58% off, and 86% had the right sign. So rev-vdW-DF2 missed our pass mark (0.2 eV and 25%, with differences under 50% off and 85% right in sign). RPBE met it. Trends between faces are barely tested. No measured case had a halogen, a precursor or a large ligand, or was on Mo or a silicide.", "A random 162 steps were searched again on PET-MAD alone, about three times as hard and from another seed. In rev-vdW-DF2 its top was over 0.1 eV lower (about 14% of a typical barrier) in 24, and that much higher in 11. Only 10 of the lower ones were converged saddles that lead to the products, and those were at most 0.5 eV lower.", "As a test of the program alone, VASP made r²SCAN+rVV10 single points on the same structures for 1099 steps of smaller fragments without spin. Its barriers differed from our DFT code's by a mean 0.004 eV (0.6% of their mean size), and by at most 0.03."], "outcome": "The top is a saddle that was converged on DFT's forces, with a negative curvature along its mode. DFT relaxations from its two sides gave the structures before and after it. Those could stop at 0.05 eV/Å, so either may be a shelf and no true minimum. The saddle's mode hardly changes the reacting Si–H distance, so it's mainly another motion, such as a turn, a slide or an approach to the slab.", "top_above_the_reactants_eV": {"rev-vdW-DF2": 0.07, "r²SCAN+rVV10": 0.08, "optB88-vdW": 0.1, "RPBE": 0.17, "range": "0.10 eV, 95% of their mean size (0.03 eV without RPBE)"}, "top_above_the_free_molecule_eV": {"rev-vdW-DF2": -0.45, "r²SCAN+rVV10": -0.46, "optB88-vdW": -0.53, "RPBE": 0.52, "range": "1.05 eV, 214% of their mean size (0.08 eV without RPBE)", "signs": "differ, but only by RPBE's"}, "reaction_energy_eV": {"rev-vdW-DF2": -1.39, "r²SCAN+rVV10": -1.22, "optB88-vdW": -1.25, "RPBE": -0.57, "range": "0.82 eV, 74% of their mean size (0.17 eV without RPBE)", "signs": "agree"}, "rates": {"about": "By transition-state theory, at kT/h over the highest in free energy of the top and the two sides, with no tunnelling, diffusion or count of equivalent paths. Where two fragments meet, a constant is per site, and is to be multiplied by both coverages. The adsorbate's atoms vibrate harmonically on a rigid slab, with imaginary modes and those under 50 cm⁻¹ raised to that, which understates the entropy of what is loosely bound.", "°C": [200, 300, 400], "forward": {"rev-vdW-DF2_zero_point_change_to_the_top_eV": -0.02, "rev-vdW-DF2_prefactor_over_the_top_at_300_°C_per_s": "2.3e+12", "log10_rate_constant_per_s": {"rev-vdW-DF2": [11.8, 11.9, 12.0], "r²SCAN+rVV10": [11.8, 11.9, 12.0], "optB88-vdW": [11.5, 11.7, 11.8], "RPBE": [10.8, 11.1, 11.3], "range": [1.0, 0.8, 0.7], "range_without_RPBE": [0.3, 0.2, 0.2]}}, "backward": {"rev-vdW-DF2_zero_point_change_to_the_top_eV": 0.01, "rev-vdW-DF2_prefactor_over_the_top_at_300_°C_per_s": "1.2e+13", "log10_rate_constant_per_s": {"rev-vdW-DF2": [-2.6, 0.1, 2.1], "r²SCAN+rVV10": [-0.9, 1.6, 3.3], "optB88-vdW": [-1.4, 1.2, 2.9], "RPBE": [5.1, 6.5, 7.5], "range": [7.7, 6.4, 5.4], "range_without_RPBE": [1.7, 1.5, 1.2]}}, "from_the_gas": {"about": "Of an ideal gas that is trapped at every collision, and then either leaves or takes this step, on 15 sites a nm².", "collisions_per_site_and_s_at_10_Pa": [4900.0, 4500.0, 4100.0], "log10_chance_per_collision": {"rev-vdW-DF2": [-0.2, -0.5, -0.9], "r²SCAN+rVV10": [-0.1, -0.5, -0.8], "optB88-vdW": [0.0, -0.2, -0.4], "RPBE": [-10.1, -8.9, -8.1], "range": [10.1, 8.7, 7.7], "range_without_RPBE": [0.2, 0.3, 0.5]}}}, "in_rev-vdW-DF2": {"apart": {"SiHBr3*": "H to 1 Mo", "SiBr3*": "Br to 2 Mo (×2); Si to 1 Si", "H*": "H to 2 Mo"}, "along_the_path": {"before": {"eV_against_the_top_on_the_structures_mesh": -0.05, "parting_Si2–H3_Å": 1.52, "bonded": "H to 1 Mo"}, "top": {"eV_against_the_top_on_the_structures_mesh": 0.0, "parting_Si2–H3_Å": 1.57, "bonded": "H to 1 Mo"}, "after": {"eV_against_the_top_on_the_structures_mesh": -0.86, "parting_Si2–H3_Å": 2.13, "bonded": "Si to 1 Mo; H to 2 Mo"}}, "at_the_top": {"bonds_to_the_slab_Å": {"H3–Mo(s)": [1.92]}, "own_bonds_Å": {"Br1–Si2": 2.22, "Si2–H3": 1.57, "Si2–Br4": 2.22, "Si2–Br5": 2.22}, "bader_charge_e": -0.13, "bader_charges_e": {"Br1": -0.63, "Si2": 2.36, "H3": -0.61, "Br4": -0.63, "Br5": -0.62}, "work_function_eV": {"clean": 4.92, "with_it": 4.77}, "d_band_centre_of_the_bonded_atoms_when_clean_eV": -0.32, "largest_move_of_a_slab_atom_Å": 0.14, "wavenumbers_cm-1": "105i 3i 15 23 50 61 98 104 107 229 432 450 482 733 1754", "structure_Å": "Br1 0.00 0.00 3.04; Si2 2.11 -0.13 2.36; H3 1.85 -0.21 0.82; Br4 3.01 -2.10 2.83; Br5 3.27 1.47 3.40; Mo(s) 2.53 0.40 -0.87"}}, "notes": ["SiHBr3* is taken as it lands from the gas, with no full bond from its Si to the slab. A form with one may be much lower, and may be the one in which it lands on another face.", "In RPBE the reactant lies above the free molecule at this structure, so that method's rates here mean little."], "run_times": ["a search for a fragment's poses with the learned potential PET-MAD (59 atoms): 523 s on 16 vCPUs (Intel Xeon).", "a search for a step's saddles with the learned potential PET-MAD (59 atoms): 1,425 s on 16 vCPUs (AMD EPYC).", "rev-vdW-DF2 search for a saddle and its ends in our DFT code, with the learned potential PET-MAD choosing the steps (59 atoms): 847 s on 16 vCPUs (Intel Xeon).", "rev-vdW-DF2 relaxation of a slab in our DFT code (54 atoms): 20 s on 16 vCPUs (AMD EPYC).", "rev-vdW-DF2 single point on a slab in our DFT code, with a search for lower electronic states, 3 runs (54 to 59 atoms): 17 to 297 s each on 16 vCPUs (AMD EPYC, Intel Xeon).", "r²SCAN+rVV10 single point on a slab in our DFT code, with a search for lower electronic states, 2 runs (54 to 59 atoms): 51 to 71 s each on 16 vCPUs (AMD EPYC).", "optB88-vdW single point on a slab in our DFT code, with a search for lower electronic states, 2 runs (54 to 59 atoms): 41 to 42 s each on 16 vCPUs (AMD EPYC, Intel Xeon).", "RPBE single point on a slab in our DFT code, with a search for lower electronic states, 2 runs (54 to 59 atoms): 22 to 41 s each on 16 vCPUs (AMD EPYC, Intel Xeon).", "searches for saddles and their ends with a learned potential, and not DFT (59 atoms): 15 s on one shared H100.", "rev-vdW-DF2 force constants of an adsorbate by finite differences in our DFT code (59 atoms): 246 s on 16 vCPUs (AMD EPYC)."]}